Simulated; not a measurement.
{"formula": "Sr2IrAl2", "space_group": "R-3m", "property": "relaxed structure and formation energy", "method": {"name": "r²SCAN", "program": "dft", "known_error": "On alloys and other crystals with few anions or none in our tests, it missed measured formation enthalpies by 0.05 eV per atom and volumes by 1.5% on average. Its competing phases and elements may have used any of our builds. Put on one zero, their energies agreed within 0.13 meV per atom in nine of ten, but about one magnetic run in fifty ended in another state."}, "notes": ["A learned potential took the relaxation's first steps, and DFT finished it. No distortion of lower symmetry was looked for, except any that an order of spins or orbitals brings, so the crystal may be unstable against one.", "The values with spin–orbit coupling rest on a further run, with no atom moved and the spins started along c. All the others leave it out.", "The hull is built from a list of measured and predicted phases of these elements, in the same method. Most of those were relaxed by a learned potential and then loosely by DFT, which in a few left the potential's cell as it was.", "In our tests the cohesive energies of 22 transition metals missed by 0.4 eV per atom on average, and a compound carries its elements' errors in proportion.", "The states at the Fermi level are averaged over about 0.1 eV.", "The formation energy is relative to fcc Sr (ferromagnetic in r²SCAN, unlike the real metal; the moments lower that metal by about 8 meV per Sr atom), fcc Ir and fcc Al.", "Our list of phases has no other structure of this formula, so none was compared."], "caution": "Some of these results are doubtful; see the notes after them.", "values": {"formation_energy_eV_per_atom": -0.519, "energy_above_hull_meV_per_atom": 58, "cohesive_energy_eV_per_atom": 4.1, "band_gap_eV": 0.0, "states_at_fermi_level_per_eV_per_atom": 0.63, "unenhanced_sommerfeld_coefficient_mJ_per_K2_per_mol_of_atoms": 1.49, "density_g_per_cm3": 4.58, "volume_Å3_per_atom": 30.54, "magnetic_order": "ferromagnetic", "kind_of_order_is_decided_in_this_method": false, "net_moment_μB_per_formula_unit": 0.5, "formation_energy_with_spin_orbit_eV_per_atom": -0.513, "band_gap_with_spin_orbit_eV": 0.0, "states_at_fermi_level_with_spin_orbit_per_eV_per_atom": 0.63, "dimensions_of_bonding": 3, "is_polar": false, "nearest_neighbours_Å": {"Ir–Al": 2.53, "Sr–Al": 3.29}, "neighbours": {"Sr": "4 Al (1 at 3.29 and 3 at 3.31 Å), 3 Ir at 3.70 Å and 1 Sr at 4.14 Å", "Ir": "6 Al at 2.53 Å", "Al": "3 Ir at 2.53 Å, 3 Al at 2.69 Å and 4 Sr (1 at 3.29 and 3 at 3.31 Å)"}, "lowest_mixture_of_other_formulas": [{"formula": "SrIrAl2", "space_group": "Cmcm", "share_of_atoms": 0.8, "formation_energy_eV_per_atom": -0.721, "structure_is_by_analogy": true}, {"formula": "Sr", "share_of_atoms": 0.2}], "energy_above_that_mixture_meV_per_atom": 58}, "structure": {"cell": {"a": 4.279, "c": 28.895}, "sites": [["Sr", "6c", 0, 0, 0.4284], ["Ir", "3a", 0, 0, 0], ["Al", "6c", 0, 0, 0.3147]], "relaxed_in": "r²SCAN", "before_relaxation": {"source": "a calculated one from the Alexandria database", "space_group": "R-3m", "cell": {"a": 4.306, "c": 28.589}, "sites": [["Sr", "6c", 0, 0, 0.4295], ["Ir", "3a", 0, 0, 0], ["Al", "6c", 0, 0, 0.3146]]}}, "notes_on_the_results": {"notes": ["The magnetic order is undecided, since no order with opposed spins was tried. DFT often gives a metal weak moments that the real one lacks, so this one's may not be real."]}, "run_times": {"relaxation_and_ground_state": ["The learned potential PET-MAD, first guess at the structure, which DFT may not use (5 atoms): 10 s on 4 vCPUs (AMD EPYC).", "r²SCAN single point, 6 runs (5 atoms): from 6 s (64 k-points, spin-polarised) to 18 s (722 k-points, spin-polarised) on 4 vCPUs, summing to 70 s.", "r²SCAN relaxation, 2 runs (5 atoms): 9 s (722 k-points, 5 steps) and 14 s (338 k-points, spin-polarised, 6 steps) on 16 vCPUs (AMD EPYC).", "r²SCAN relaxation (5 atoms, 338 k-points, 6 steps): 20 s on 4 vCPUs (Intel Xeon).", "r²SCAN single point with band energies (5 atoms, 722 k-points, bands at 156 k-points, spin-polarised): 17 s on 16 vCPUs (AMD EPYC).", "r²SCAN single point with density of states (5 atoms, 121 k-points, 968-point k-mesh for the density of states, spin-polarised): 15 s on 4 vCPUs (Intel Xeon).", "r²SCAN+SOC single point with density of states (5 atoms, 121 k-points, 968-point k-mesh for the density of states): 15 s on 16 vCPUs (Intel Xeon).", "Together these used 22 vCPU-minutes."]}}